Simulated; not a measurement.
{"formula": "Ag2RhF6", "space_group": "P4_2/mnm", "property": "plasma frequency and Fermi velocity", "method": {"name": "r²SCAN", "program": "The DFT code and BoltzTraP2 26.3.1", "known_error": "In our tests on 28 metals, its plasma frequencies missed the measured ones by 13% in the median and were mostly too high, most of all in the magnets Fe and FeSn, at 1.7 and 2.6 times the measured."}, "notes": ["BoltzTraP2 interpolated the bands from 1281 irreducible k-points. The sums over the Fermi surface are at 300 K, without spin–orbit coupling. The plasma frequency is Drude's, unscreened. All electrons are taken to have one mean free path λ, which isn't calculated. Correlations that make electrons heavier are left out.", "These are the figures of the magnetic order that is given, and can change much with that order.", "The remaining notes are on the crystal's structure and ground state.", "Without a U, r²SCAN can turn an insulating oxide or halide with moments into a metal.", "r²SCAN can give a metal moments that are too large, or that the real one lacks, and can choose the wrong order."], "caution": "The crystal's structure or ground state is in some doubt; see the notes after the results.", "values": {"plasma_frequency_eV": 0.76, "rms_fermi_velocity_1e5_m_per_s": 0.64, "resistivity_times_mean_free_path_1e-16_ohm_m2": 63.7, "lowest_plasma_frequency_eV": 0.56, "highest_plasma_frequency_eV": 0.84, "resistivity_times_mean_free_path_along_best_axis_1e-16_ohm_m2": 50.5, "resistivity_times_mean_free_path_along_worst_axis_1e-16_ohm_m2": 134, "spin_polarisation_of_current_percent": -100}, "structure": {"cell": {"a": 5.062, "c": 10.425}, "sites": [["Ag", "4e", 0, 0, 0.3369], ["Rh", "2a", 0, 0, 0], ["F", "4f", 0.2708, 0.2708, 0], ["F", "8j", 0.3196, 0.3196, 0.3592]], "relaxed_in": "r²SCAN", "starting_structure": "a calculated one from the Open Quantum Materials Database"}, "ground_state": {"method": "r²SCAN", "program": "dft", "energy_above_hull_meV_per_atom": 0, "magnetic_order": "ferromagnetic"}, "notes_on_the_results": {"notes": ["The plasma frequency is 0.84 eV in the ab plane and 0.56 along c, with a root mean square of 0.76.", "The resistivity times λ is 50.5 × 10⁻¹⁶ Ω m² in the ab plane and 134 along c, with a harmonic mean of 63.7.", "The mean plasma frequency is 0.01 eV for the majority spin and 0.76 eV for the minority spin, which add in squares. In these sums the two spins have 0.00 and 0.79 states per eV and atom. With one relaxation time, the current's spin polarisation is 100%, in favour of the minority spin.", "The remaining notes are on the crystal's structure and ground state.", "The ground state leaves out spin–orbit coupling, which is strong on Rh, and can change or remove the moments, and with them the order and any gap."]}, "run_times": {"this_property": ["r²SCAN single point with band energies, 12 runs (18 atoms, 400 k-points, spin-polarised): from 26 s (bands at 40 k-points) to 63 s (bands at 320 k-points) on 16 vCPUs (AMD EPYC), summing to 9.2 min.", "BoltzTraP2, band interpolation and Boltzmann transport, 5 runs (18 atoms, 14 bands): from 6 s (90 irreducible k-points) to 19 s (1,281 irreducible k-points) on 4 vCPUs (AMD EPYC), summing to 48 s.", "Together these used 2.5 vCPU-hours."]}}